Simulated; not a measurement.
{"formula": "Ag2CoF6", "space_group": "P4_2/mnm", "property": "relaxed structure and formation energy", "method": {"name": "r²SCAN", "program": "dft", "known_error": "On oxides and halides in our tests, it missed measured formation enthalpies by 0.07 eV per atom and volumes by 1% on average. Its competing phases and elements may have used any of our builds. Put on one zero, their energies agreed within 0.13 meV per atom in nine of ten, but about one magnetic run in fifty ended in another state."}, "notes": ["A learned potential took the relaxation's first steps, and DFT finished it. No distortion of lower symmetry was looked for, except any that an order of spins or orbitals brings, so the crystal may be unstable against one.", "The hull is built from a list of measured and predicted phases of these elements, in the same method. Most of those were relaxed by a learned potential and then loosely by DFT, which in a few left the potential's cell as it was.", "In our tests the cohesive energies of 22 transition metals missed by 0.4 eV per atom on average, and a compound carries its elements' errors in proportion.", "The states at the Fermi level are averaged over about 0.1 eV.", "A label such as F1 counts that element's sites, in the structure's order.", "The formation energy is relative to fcc Ag, ferromagnetic fcc Co (lower in r²SCAN than its usual form) and F₂ molecules.", "Without a U, r²SCAN can turn an insulating oxide or halide with moments into a metal.", "r²SCAN can give a metal moments that are too large, or that the real one lacks, and can choose the wrong order."], "caution": "Some of these results are doubtful; see the notes after them.", "structure": {"cell": {"a": 4.919, "c": 10.304}, "sites": [["Ag", "4e", 0, 0, 0.3358], ["Co", "2a", 0, 0, 0], ["F", "4f", 0.2634, 0.2634, 0], ["F", "8j", 0.3122, 0.3122, 0.3591]], "relaxed_in": "r²SCAN", "before_relaxation": {"source": "a guess, made by putting other elements into another crystal's structure, and relaxing or resizing it with learned potentials", "space_group": "P4_2/mnm", "cell": {"a": 4.94, "c": 10.241}, "sites": [["Ag", "4e", 0, 0, 0.3367], ["Co", "2a", 0, 0, 0], ["F", "4f", 0.2646, 0.2646, 0], ["F", "8j", 0.3235, 0.3235, 0.3656]]}}, "values": {"formation_energy_eV_per_atom": -1.675, "energy_above_hull_meV_per_atom": 21, "cohesive_energy_eV_per_atom": 3.42, "band_gap_eV": 0.0, "states_at_fermi_level_per_eV_per_atom": 0.37, "unenhanced_sommerfeld_coefficient_mJ_per_K2_per_mol_of_atoms": 0.87, "density_g_per_cm3": 5.18, "volume_Å3_per_atom": 13.85, "magnetic_order": "antiferromagnetic", "kind_of_order_is_decided_in_this_method": false, "net_moment_μB_per_formula_unit": 0.0, "dimensions_of_bonding": 3, "is_polar": false, "nearest_neighbours_Å": {"Co–F": 1.83, "Ag–F": 2.18}, "neighbours": {"Ag": "6 F (2 at 2.18, 2 at 2.36 and 2 at 2.40 Å) [AgF₆ octahedron, angles 66 to 103°]", "Co": "6 F (2 at 1.83 and 4 at 1.95 Å) [CoF₆ octahedron, angles 84 to 96°]", "F1": "1 Co at 1.83 Å and 2 Ag at 2.36 Å", "F2": "1 Co at 1.95 Å and 2 Ag at 2.18 and 2.40 Å"}, "shortest_distances_of_other_pairs_Å": {"Ag–Ag": 3.38, "Ag–Co": 3.46}, "lowest_mixture_of_other_formulas": [{"formula": "AgCoF4", "space_group": "P2_1/c", "share_of_atoms": 0.667, "formation_energy_eV_per_atom": -1.879, "structure_is_by_analogy": true}, {"formula": "AgF2", "space_group": "Pbca", "share_of_atoms": 0.333, "formation_energy_eV_per_atom": -1.328, "structure_is_from": "the Materials Project"}], "energy_above_that_mixture_meV_per_atom": 21}, "notes_on_the_results": {"notes": ["In r²SCAN+U the crystal comes out ferrimagnetic instead.", "Through its 6 F, Ag shares edges with 1 Ag and 1 Co, and corners with 4 Ag (Ag–F–Ag 117°) and 4 Co. Through its 6 F, Co shares edges with 2 Ag, and corners with 8 Ag.", "Learned potentials relaxed some other structures of this formula and put them higher, and DFT didn't calculate them, so one may still be lower.", "The magnetic order is undecided, since the lowest states are too close to rank with confidence."]}, "run_times": {"relaxation_and_ground_state": ["The learned potential PET-OMat, first guess at the structure, which DFT may not use (18 atoms): 9 s on 4 vCPUs (AMD EPYC).", "r²SCAN single point, 17 runs (18 atoms): from 9 s (100 k-points, light settings) to 52 s (100 k-points, spin-polarised, light settings) on 4 vCPUs (AMD EPYC), summing to 8.9 min.", "r²SCAN single point, 9 runs (spin-polarised): from 17 s to 28 s (both of those: 36 atoms, 64 k-points, light settings) on 16 vCPUs (AMD EPYC), summing to 3.2 min.", "r²SCAN relaxation, 4 runs (18 atoms): from 11 s (144 k-points, 7 steps) to 23 s (192 k-points, spin-polarised, 7 steps) on 16 vCPUs (AMD EPYC), summing to 71 s.", "r²SCAN single point with band energies (18 atoms, 384 k-points, bands at 153 k-points, spin-polarised): 42 s on 16 vCPUs (AMD EPYC).", "Together these used 2.0 vCPU-hours."]}}